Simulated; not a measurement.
{"formula": "Mg5Au4Zn2", "space_group": "C2/m", "property": "plasma frequency and Fermi velocity", "method": {"name": "r²SCAN", "program": "The DFT code and BoltzTraP2 26.3.1", "known_error": "In our tests on 28 metals, its plasma frequencies missed the measured ones by 13% in the median and were mostly too high, most of all in the magnets Fe and FeSn, at 1.7 and 2.6 times the measured."}, "notes": ["BoltzTraP2 interpolated the bands from 6910 irreducible k-points. The sums over the Fermi surface are at 300 K, without spin–orbit coupling. The plasma frequency is Drude's, unscreened. All electrons are taken to have one mean free path λ, which isn't calculated. Correlations that make electrons heavier are left out."], "values": {"plasma_frequency_eV": 6.22, "rms_fermi_velocity_1e5_m_per_s": 10.5, "resistivity_times_mean_free_path_1e-16_ohm_m2": 14.1, "lowest_plasma_frequency_eV": 5.46, "highest_plasma_frequency_eV": 6.79, "resistivity_times_mean_free_path_along_best_axis_1e-16_ohm_m2": 12.4, "resistivity_times_mean_free_path_along_worst_axis_1e-16_ohm_m2": 16.5}, "structure": {"cell": {"a": 10.29, "b": 4.756, "c": 7.846, "beta": 90.65}, "sites": [["Mg", "2a", 0, 0, 0], ["Mg", "4i", 0.2958, 0, 0.0929], ["Mg", "4i", 0.3527, 0, 0.4652], ["Au", "4i", 0.1704, 0, 0.7245], ["Au", "4i", 0.4466, 0, 0.8025], ["Zn", "4i", 0.0763, 0, 0.3625]], "relaxed_in": "r²SCAN", "starting_structure": "a calculated one from the Alexandria database"}, "ground_state": {"method": "r²SCAN", "program": "dft", "energy_above_hull_meV_per_atom": 89, "magnetic_order": "none"}, "notes_on_the_results": {"notes": ["The plasma frequency is 6.79 eV along b, 6.35 at 9° from [10−1] and 5.46 at 24° from [101], with a root mean square of 6.22. On their own k-mesh, these sums have 0.24 states per eV and atom at the Fermi level.", "The resistivity times λ is 12.4 × 10⁻¹⁶ Ω m² along b, 14.1 at 7° from [10−1] and 16.5 at 23° from [101], with a harmonic mean of 14.1."]}, "run_times": {"this_property": ["r²SCAN single point with band energies, 17 runs (11 atoms, 240 k-points): from 18 s (bands at 105 k-points) to 68 s (bands at 320 k-points) on 16 vCPUs (Intel Xeon), summing to 10 min.", "BoltzTraP2, band interpolation and Boltzmann transport, 4 runs (11 atoms, 7 bands): from 9 s (105 irreducible k-points) to 39 s (2,360 irreducible k-points) on 4 vCPUs (AMD EPYC), summing to 75 s.", "BoltzTraP2, band interpolation and Boltzmann transport (11 atoms, 7 bands, 6,910 irreducible k-points): 2.4 min on 32 vCPUs (Intel Xeon).", "Together these used 4.1 vCPU-hours."]}}